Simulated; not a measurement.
{"material": "amorphous C₇₁B₂₉ at 2.765 g/cm³", "family": "covalent amorphous films", "design": {"base": "C", "second": "B", "second_percent": 29, "third": null, "third_percent": 0, "fourth": null, "fourth_percent": 0, "packing": 88}, "nominal_atomic_percent": {"B": 29.0, "C": 71.0}, "method": "One cell of this glass, which learned potentials quenched from the melt and DFT then relaxed. One cell's values scatter about the glass's. Springs hindered gas molecules from forming while it was hot, and where there is Si they also hinder any O from bonding to C or H. The density is an input. So fast a quench leaves far more dangling bonds than a real film has, and the composition may really crystallise or unmix. VASP then calculated the cells in r²SCAN+rVV10 at one k-point, without spin. A cell counts as relaxed if no force is over 0.15 eV/Å. A learned potential proposes how the ions follow a strain or a field, and directions in which it slides are pinned. That can leave one cell's modulus a fifth too high. The moduli are Voigt's averages, an upper bound. Neighbours are counted within 0.4 Å of the sum of their covalent radii but not across four-membered rings, and their means are over the atoms other than hydrogen. The mean bond length averages each kind of bond's median, and leaves out bonds to hydrogen. The formation energy is from the elements' crystals and molecules, whose runs had their own cutoff and k-meshes, with no correction. The electrons' responses are plain r²SCAN's. The spectrum is of independent electrons on a finer mesh, with the empty bands raised by HSE06's shift. The index is at 633 nm, from ε∞ in a finite field, with that spectrum's dispersion. A defect's absorption can pull a cell's index below √ε∞.", "check_against_measurements": {"summary": "Against measurements on deposited films, at their measured densities, this method's mean error, and its root-mean-square error in a change, were: Young's modulus 15% high and 31% (9 cases, and 4 with no value); index 31% high and 76% (10 cases, and 7 with no value); dielectric constant κ 4% low and 23% (13 cases, and 1 with no value). Over amorphous materials of all sorts, they were 1% high and 2% for 50 bond lengths, and 1% high and 13% for 53 coordination numbers. The index did no better than predicting no change. No formation energy or thermal conductivity was compared.", "properties": {"Young's modulus": {"bar": "missed, with an error in a change of 31%, against a bar of 22% and 143% for predicting no change", "least_change_taken_as_resolved": "37%"}, "dielectric constant κ": {"bar": "missed, with an error in a change of 23%, against a bar of 15% and 40% for predicting no change", "least_change_taken_as_resolved": "27%"}, "mean bond length": {"bar": "missed, with an error in a change of 2.7% among films, against a bar of 2% and 22% for predicting no change", "least_change_taken_as_resolved": "4%"}, "mean coordination number": {"bar": "missed, with an error in a change of 13% (15% among films), against a bar of 10% and 69% for predicting no change", "least_change_taken_as_resolved": "17%"}}, "failed": {"refractive index": "an error in a change of 76%, against a bar of 3.5% and 18% for predicting no change"}}, "atoms_in_the_cell": {"B": 28, "C": 69}, "density_g_per_cm3": 2.765, "youngs_modulus_gpa": 435.408, "mean_coordination": 3.876, "mean_bond_length_angstrom": 1.576, "formation_energy_ev_per_atom": 0.543, "pressure_gpa": 9.249, "bulk_modulus_gpa": 284.978, "shear_modulus_gpa": 174.812, "hse06_gap_between_levels_at_gamma_ev": 0.903, "failures": ["It gave no response to a field. The electrons didn't reach self-consistency."], "structure_from_the_learned_potential": {"cubic_cell_side_angstrom": 8.791, "positions_angstrom": {"B": [[7.386, 2.816, 0.369], [0.904, 4.552, 5.413], [4.211, 3.209, 8.276], [2.977, 3.881, 6.863], [2.029, 6.691, 3.544], [6.224, 6.251, 6.893], [5.163, 7.39, 0.324], [1.787, 1.706, 6.463], [5.789, 8.683, 4.276], [4.34, 4.851, 7.482], [7.008, 5.602, 2.783], [0.768, 4.743, 0.221], [0.413, 8.55, 0.13], [5.355, 3.388, 2.325], [8.528, 7.637, 2.64], [0.79, 0.414, 7.138], [5.775, 1.15, 1.168], [0.755, 3.361, 7.921], [0.441, 1.804, 3.116], [2.103, 4.34, 1.17], [7.327, 6.918, 0.859], [3.335, 4.713, 2.606], [0.427, 0.95, 5.497], [5.631, 7.607, 2.62], [3.571, 8.556, 3.873], [8.376, 4.809, 7.77], [2.933, 0.493, 5.31], [2.98, 5.908, 4.96]], "C": [[5.04, 8.238, 6.253], [1.861, 1.655, 5.002], [4.586, 4.539, 0.242], [3.709, 7.229, 8.582], [0.527, 0.228, 2.748], [2.415, 6.106, 6.821], [8.382, 2.992, 2.707], [6.423, 3.575, 7.038], [3.225, 0.751, 2.626], [4.537, 6.271, 4.937], [3.387, 0.854, 0.153], [2.212, 2.718, 7.543], [2.262, 4.953, 6.049], [8.454, 0.896, 8.138], [7.023, 4.116, 8.336], [4.724, 7.459, 3.84], [6.061, 4.9, 0.427], [5.362, 2.312, 4.775], [4.806, 3.594, 4.379], [3.152, 6.583, 1.012], [7.69, 3.064, 6.265], [1.009, 0.565, 1.31], [5.182, 8.466, 1.402], [2.367, 5.201, 3.663], [1.392, 4.019, 3.957], [8.442, 7.091, 5.394], [7.102, 0.994, 7.735], [1.7, 8.159, 7.824], [0.704, 5.094, 1.714], [5.695, 4.753, 6.448], [7.838, 1.776, 5.741], [5.304, 1.699, 6.165], [1.784, 2.503, 3.77], [2.257, 2.751, 1.33], [0.032, 2.235, 0.035], [6.192, 1.706, 8.524], [0.644, 8.14, 5.266], [4.264, 0.577, 6.104], [8.776, 7.083, 0.468], [1.955, 8.744, 2.213], [2.918, 2.301, 2.747], [4.062, 0.531, 1.391], [3.756, 6.363, 7.335], [6.401, 4.489, 1.914], [4.03, 3.43, 3.068], [1.41, 6.783, 7.494], [2.977, 2.253, 8.787], [3.53, 5.206, 1.145], [2.175, 7.236, 2.002], [0.372, 6.153, 8.184], [4.758, 6.879, 6.358], [7.077, 7.113, 2.407], [6.242, 6.403, 8.695], [8.759, 5.788, 4.828], [8.761, 3.951, 6.526], [6.722, 0.976, 6.279], [7.166, 3.067, 1.99], [6.399, 8.425, 5.771], [7.196, 7.215, 6.009], [2.985, 8.475, 8.304], [0.727, 6.638, 1.785], [5.814, 1.431, 3.775], [0.248, 4.277, 3.003], [8.134, 5.228, 3.762], [2.059, 7.725, 4.82], [5.396, 2.515, 7.477], [0.968, 2.004, 1.129], [5.116, 4.81, 5.091], [6.084, 1.972, 2.401]]}}, "structure_relaxed_by_dft": {"cubic_cell_side_angstrom": 8.791, "positions_angstrom": {"B": [[7.307, 2.823, 0.429], [0.942, 4.562, 5.379], [4.113, 3.275, 8.156], [2.869, 3.997, 6.953], [2.197, 6.643, 3.648], [6.174, 6.276, 6.96], [5.13, 7.383, 0.276], [1.844, 1.671, 6.386], [5.669, 8.671, 4.422], [4.245, 4.956, 7.454], [7.072, 5.634, 2.751], [0.711, 4.776, 0.227], [0.373, 8.563, 0.191], [5.45, 3.642, 2.751], [8.55, 7.638, 2.66], [0.727, 0.465, 7.165], [5.697, 1.112, 1.197], [0.74, 3.356, 8.033], [0.442, 1.783, 3.068], [2.038, 4.316, 1.161], [7.348, 6.924, 0.822], [3.344, 4.627, 2.463], [0.401, 0.968, 5.508], [5.662, 7.605, 2.582], [3.751, 8.713, 3.85], [8.386, 4.772, 7.779], [2.862, 0.314, 5.275], [3.301, 5.356, 4.854]], "C": [[5.061, 8.271, 6.217], [1.848, 1.59, 4.943], [4.543, 4.594, 0.154], [3.654, 7.254, 8.547], [0.54, 0.192, 2.822], [2.341, 6.446, 6.437], [8.325, 2.959, 2.718], [6.39, 3.596, 7.067], [3.266, 0.754, 2.592], [4.64, 6.245, 4.919], [3.363, 0.888, 0.142], [2.159, 2.703, 7.522], [2.284, 5.004, 6.012], [8.398, 0.891, 8.201], [6.987, 4.101, 8.376], [4.771, 7.458, 3.841], [6.001, 4.901, 0.437], [5.472, 2.363, 4.783], [5.338, 3.697, 4.315], [3.105, 6.598, 0.989], [7.655, 3.105, 6.257], [1.003, 0.532, 1.364], [5.147, 8.403, 1.368], [2.501, 5.061, 3.625], [1.397, 3.957, 3.939], [8.399, 7.037, 5.428], [7.046, 1.03, 7.755], [1.692, 8.234, 7.79], [0.679, 5.078, 1.732], [5.715, 4.788, 6.494], [7.845, 1.827, 5.765], [5.293, 1.735, 6.142], [1.78, 2.467, 3.735], [2.216, 2.733, 1.304], [8.761, 2.233, 0.104], [6.114, 1.709, 8.525], [0.579, 8.082, 5.381], [4.278, 0.584, 5.984], [0.034, 7.068, 0.49], [1.987, 8.722, 2.257], [2.916, 2.249, 2.672], [4.112, 0.597, 1.364], [3.688, 6.446, 7.242], [6.354, 4.57, 1.918], [3.989, 3.264, 2.683], [1.415, 6.84, 7.44], [2.894, 2.235, 8.782], [3.495, 5.228, 1.076], [2.208, 7.209, 2.085], [0.492, 6.168, 8.201], [4.776, 6.889, 6.331], [7.111, 7.126, 2.36], [6.233, 6.418, 8.687], [8.746, 5.73, 4.846], [8.727, 4.027, 6.476], [6.723, 1.017, 6.302], [7.036, 3.065, 2.032], [6.458, 8.441, 5.876], [7.175, 7.209, 6.073], [2.96, 8.517, 8.286], [0.741, 6.617, 1.839], [5.807, 1.378, 3.82], [0.23, 4.242, 3.009], [8.12, 5.2, 3.752], [2.046, 7.567, 5.185], [5.327, 2.536, 7.452], [0.882, 2.001, 1.252], [5.331, 4.878, 5.123], [6.096, 1.825, 2.474]]}}, "run_times": ["melt and quenches on learned NEPs in LAMMPS, and an anneal on PET-MAD-S 1.6, 6 runs (97 to 103 atoms): 7,009 to 7,510 s each on 4 vCPUs (AMD EPYC).", "r²SCAN+rVV10 relaxation in VASP, 5 runs (97 to 103 atoms): 400 to 1,859 s each on 16 vCPUs (AMD EPYC, Intel Xeon).", "r²SCAN response to a field in VASP, 2 runs (97 to 103 atoms): 581 to 610 s each on 16 vCPUs (Intel Xeon).", "r²SCAN+rVV10 force constants in VASP, with no result: 441 s on 16 vCPUs (AMD EPYC).", "r²SCAN+rVV10 elastic constants in VASP, 5 runs (97 to 103 atoms): 562 to 1,704 s each on 16 vCPUs (AMD EPYC, Intel Xeon).", "HSE06 levels in VASP, 4 runs (97 to 103 atoms): 67 to 131 s each on 16 vCPUs (AMD EPYC).", "r²SCAN optical spectrum in VASP, 4 runs (97 to 103 atoms): 293 to 352 s each on 16 vCPUs (AMD EPYC).", "r²SCAN+rVV10 force constants in VASP (103 atoms): 638 s on 16 vCPUs (AMD EPYC).", "r²SCAN response to a field in VASP, with no result, 2 runs: 68 to 5,985 s each on 16 vCPUs (AMD EPYC)."]}